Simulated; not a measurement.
{"formula": "CaLu2O4", "space_group": "Pnma", "property": "point defect", "of": {"defect": "O vacancy", "site": ["O", "4c", 0.491, 0.25, 0.2858]}, "method": {"name": "HSE06 supercell at one k-point, with the atoms held where r²SCAN left them after a search in PBEsol, and corrected for its size", "program": "VASP 6.6.1, with our DFT code for the band gap and the permittivities, and pydefect 0.10.1 for the correction", "known_error": "Seven anion vacancies' levels were 0.5 eV from measured ones on average."}, "notes": ["The remaining notes are on the crystal's structure and ground state.", "The gap in r²SCAN is typically 20 to 30% too narrow, by our tests."], "caution": "Some of these results are doubtful; see the notes after them.", "values": {"host_band_gap_eV": 5.35, "stable_charges": [2, 1, 0], "further_charges_may_be_stable": true, "transition_levels": [{"charges": "+2/+1", "above_valence_band_eV": 3.03, "below_conduction_band_eV": 2.32}, {"charges": "+1/0", "above_valence_band_eV": 3.97, "below_conduction_band_eV": 1.38}]}, "structure": {"cell": {"a": 9.692, "b": 3.285, "c": 11.549}, "sites": [["Ca", "4c", 0.2454, 0.25, 0.1489], ["Lu", "4c", 0.0769, 0.25, 0.8895], ["Lu", "4c", 0.0786, 0.25, 0.3876], ["O", "4c", 0.0781, 0.25, 0.5801], ["O", "4c", 0.2866, 0.25, 0.8185], ["O", "4c", 0.3685, 0.25, 0.5214], ["O", "4c", 0.491, 0.25, 0.2858]], "relaxed_in": "r²SCAN", "starting_structure": "a measured one from the Crystallography Open Database"}, "ground_state": {"method": "r²SCAN", "program": "our DFT code", "energy_above_hull_meV_per_atom": 32, "magnetic_order": "none"}, "notes_on_the_results": {"notes": ["Charges from +2 to 0 were calculated, in a supercell of 84 atoms whose images lie 9.7 Å apart. There, at one mean-value k-point, away from Γ, VASP relaxed eight defect structures with PBEsol, and then, with r²SCAN, the best at each charge that the defect held. A relaxation stops, often at its first step in the second functional, once it is predicted to gain under 4 meV more in the first or 8 meV in the second, and that gain is counted. One that runs out of steps may have up to 50 meV left. The size correction (after Kumagai and Oba) uses a static permittivity of 18 to 48 by axis. Of three sites it is on the one that is lowest at a charge of +2, by 0.04 and 0.91 eV in PBEsol. Its other charges were started only there, and on another site its levels may differ. Of the four sites that O has, only three were calculated.", "VASP then ran HSE06 on three of the defect's structures and on the perfect cell, with the atoms held. Those are the states that were stable in r²SCAN or might become so, and the hybrid hasn't tested any other charge. The valence-band top is the perfect cell's highest level, moved by r²SCAN's step from its k-point to the true top, and the gap of 5.3 eV is HSE06's by our DFT code.", "As the Fermi level rises through the gap, the defect's charge goes from +2 to +1, then 0. (+2/+1) lies 3.03 eV above the valence-band top and 2.32 eV below the conduction-band bottom. (+1/0) lies 3.97 eV above the valence-band top and 1.38 eV below the conduction-band bottom. No negative state was found to be stable in the gap.", "Counting from the valence-band top, the study from r²SCAN's energies, in the same gap, has (+2/+1) at 3.03 eV; (+1/0) at 4.00 eV.", "At a charge of +2, its 3 nearest Lu (at first 2.14 to 2.17 Å away) move by 0.1 to 0.4 Å outwards, and its nearest Ca (at first 2.58 Å away) moves about 0.25 Å outwards. At a charge of +1, with one unpaired electron and 60% of the atoms' spin on three Lu, its 3 nearest Lu (at first 2.14 to 2.17 Å away) move about 0.05 Å outwards, and its nearest Ca (at first 2.58 Å away) moves about 0.15 Å outwards. At a charge of 0, its 3 nearest Lu (at first 2.14 to 2.17 Å away) move about 0.05 Å inwards, and its nearest Ca (at first 2.58 Å away) moves about 0.1 Å outwards.", "No run was made at a negative charge, since the search stops where PBEsol shows no level of the defect's own for more electrons, so such a state isn't ruled out.", "HSE06 often makes so wide a gap too narrow, by a few tenths of an eV or, in the widest, by over 2 eV, so levels may lie further from one edge or both than is given, and one just inside the true gap may be missed."]}, "run_times": {"this_property": ["Our DFT code, r²SCAN single point (28 atoms, 24 k-points): 21 s on 4 vCPUs (Intel Xeon 6975P-C).", "Our DFT code, HSE06 single point (28 atoms, 12 k-points): 70 s on 16 vCPUs (Intel Xeon).", "Our DFT code, r²SCAN single point with band energies (28 atoms, 81 k-points, bands at 4 k-points): 30 s on 4 vCPUs (Intel Xeon 6975P-C).", "Our DFT code, r²SCAN DFPT Γ-point phonons, permittivity and Born charges with their ground state (28 atoms, 24 k-points, further k-points of its own for the field's response): 1.8 min on 16 vCPUs (AMD EPYC).", "pydefect, finite-size charge corrections, 10 runs: 2 to 4 s each on 4 vCPUs, summing to 25 s.", "Its runs, timed or not, include those on the perfect crystal, and the semilocal search for the defect's structures."]}}